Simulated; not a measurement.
{"formula": "RuPt", "space_group": "Pmmn", "property": "electric field gradients and quadrupole couplings", "method": {"name": "r²SCAN", "program": "dft", "known_error": "These runs use's own PAW data, which differ from the ground state's."}, "notes": ["The gradients are for atoms at rest. Vzz is the tensor's principal value of largest size. A coupling is the size of eQVzz/h, for the isotope's tabulated quadrupole moment Q (Stone, IAEA, INDC(NDS)-0833, 2021).", "Spin–orbit coupling is left out, which can move the gradients at and beside Pt. In our tests it moved some heavy elements' by next to nothing, and Bi's in Bi₂Se₃ by over half.", "We haven't compared a gradient at Pt with measurement, so the known error doesn't cover it."], "caution": "Some of these results are doubtful; see the notes after them.", "structure": {"origin_choice": 2, "cell": {"a": 2.722, "b": 3.83, "c": 5.517}, "sites": [["Ru", "2a", 0.25, 0.25, 0.1114], ["Pt", "2a", 0.25, 0.25, 0.6312]], "relaxed_in": "r²SCAN", "starting_structure": "a calculated one from the Alexandria database"}, "values": {"sites": {"Ru": {"Vzz_1e21_V_per_m2": 0.44, "asymmetry": 0.57, "isotope": "101Ru", "quadrupole_coupling_size_MHz": 4.92, "highest_NQR_line_MHz": 1.4}, "Pt": {"Vzz_1e21_V_per_m2": -2.4, "asymmetry": 0.05, "Vzz_axis": "along a (towards a neighbouring Pt)"}}}, "ground_state": {"method": "r²SCAN", "program": "dft", "energy_above_hull_meV_per_atom": 34, "magnetic_order": "none"}, "notes_on_the_results": {"notes": ["By Löwdin's projections in the DFT code, Pt's d orbitals hold 8.87 electrons, and dxy + dx²−y² − (dxz + dyz)/2 − dz² is 0.00, with z along the axis of Vzz. These counts move charge from anions to cations, so they compare only between sites with like neighbours, and to about 0.03 electron. A positive imbalance makes Vzz more positive, but uneven p orbitals, which aren't counted, often outweigh it.", "The gradient at Pt is what is left of large parts that cancel.", "At Ru, a coarser mesh of k-points may change the gradient by up to a quarter, or by 0.04 × 10²¹ V/m² where it is small.", "The remaining notes are on the crystal's structure and ground state.", "The crystal lies 34 meV per atom above another structure of this formula, one from Alexandria in space group P4/nmm."]}, "run_times": {"this_property": ["r²SCAN single point with electric field gradients (4 atoms, 17,052 k-points): 2.3 min on 4 vCPUs (Intel Xeon).", "r²SCAN single point with electric field gradients on a coarser k-mesh as a check (4 atoms, 6,776 k-points): 36 s on 4 vCPUs (Intel Xeon).", "r²SCAN single point (4 atoms, 3,456 k-points): 42 s on 4 vCPUs (Intel Xeon).", "Together these used 14 vCPU-minutes."]}}